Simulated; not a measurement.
{"formula": "As2O3", "space_group": "P2_1/c", "property": "orbital make-up of the electronic states", "method": {"name": "r²SCAN+rVV10, with Löwdin's projections of the states", "program": "our DFT code", "known_error": "In our tests on 61 crystals, our DFT code and VASP agreed within 0.05 eV on a centre and 1 point on a share nine times in ten, but another choice of orbitals often changes a share by 10 to 60% of itself, and typically moves a centre by 0.1 eV, or by 0.3 for an early metal's d and 0.7 for a metal's p."}, "notes": ["Our DFT code projects the states on free atoms' orbitals, made orthogonal by Löwdin's method, and our own script averages over energy, so counts and shares are approximate.", "A shell's centre is the mean energy of the middle 80% of its filled states, over all its element's atoms, and its marks are the means around their 10% and 90% points. Its count includes its share of the bonds, so a formally empty shell has one too.", "What a shell has below the lowest energy that is counted, as in the 2s bands of N, O and F, is left out, so its count can be short.", "Energies are from the valence-band top, and states are counted down to −12 eV, or −17 for As 4s. A shell may have gaps between its marks, so its centre is a mean and needn't be a level. Weight in a distant band can pull a mark far out, and the centre too.", "The shares of the highest filled and the lowest empty state are means over any states that are degenerate with them. Those within 0.3 eV can differ, since a flatter band nearby can outweigh that state.", "The rest of the states lies in shells that aren't named, such as most elements' outer s, or in no orbital, as between the atoms.", "The remaining notes are on the crystal's structure and ground state.", "A crystal with this formula and space group has been made, but this one began from another, predicted structure, and needn't have the same arrangement of atoms.", "The gap in r²SCAN+rVV10 is typically 20 to 30% too narrow, by our tests."], "structure": {"cell": {"a": 7.062, "b": 5.447, "c": 8.791, "beta": 116.1}, "sites": [["As", "4e", 0.0701, 0.2035, 0.1014], ["As", "4e", 0.431, 0.7097, 0.0447], ["O", "4e", 0.0677, 0.086, 0.9057], ["O", "4e", 0.1667, 0.6099, 0.9878], ["O", "4e", 0.4543, 0.5836, 0.8594]], "relaxed_in": "r²SCAN+rVV10", "starting_structure": "a calculated one from the Alexandria database"}, "values": {"filled_shells": {"As 4s": {"electrons_per_atom": 1.5, "centre_eV": -7.44, "lower_mark_eV": -11.4, "upper_mark_eV": -0.9}, "As 4p": {"electrons_per_atom": 1.7, "centre_eV": -4.05, "lower_mark_eV": -6.5, "upper_mark_eV": -0.7}, "O 2p": {"electrons_per_atom": 4.9, "centre_eV": -3.52, "lower_mark_eV": -7.7, "upper_mark_eV": -1.2}}, "shares_within_0.3_eV_of_the_valence_band_top_percent": {"O 2p": 54, "As 4p": 25, "As 4s": 19, "the rest": 2}, "shares_within_0.3_eV_of_the_conduction_band_bottom_percent": {"As 4p": 73, "O 2p": 8, "As 4s": 3, "the rest": 16}, "shares_of_the_highest_filled_state_percent": {"O 2p": 55, "As 4p": 24, "As 4s": 20, "the rest": 2}, "shares_of_the_lowest_empty_state_percent": {"As 4p": 76, "O 2p": 6, "As 4s": 2, "the rest": 16}}, "ground_state": {"method": "r²SCAN+rVV10", "program": "our DFT code", "energy_above_hull_meV_per_atom": 102, "magnetic_order": "none"}, "notes_on_the_results": {"notes": ["The remaining notes are on the crystal's structure and ground state.", "The crystal lies 102 meV per atom above another structure of this formula, a measured one (COD 9009693) in space group P2_1/c too, whose strongest bonds, judged by their lengths, form layers."]}, "run_times": {"this_property": ["Our DFT code, r²SCAN+rVV10 single point with density of states (20 atoms, 80 k-points, 630-point k-mesh for the density of states): 28 s on 16 vCPUs (AMD EPYC)."]}}